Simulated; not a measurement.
{"property": "adsorption energy", "adsorbate": "Hacac", "adsorbate_name": "acetylacetone (enol)", "adsorbate_formula": "C5H8O2", "surface": "Ru(0001), with a quarter layer of O in hcp hollows (2×2)", "series": ["Adsorption of the β-diketones on Ru(0001), with a quarter layer of O in hcp hollows (2×2), changing the end groups", "Adsorption of Hacac on metals with adsorbed O, changing the metal, with its usual cover of O", "Adsorption of Hacac on the metals, nitrides and oxides that meet in selective deposition, changing the surface", "Adsorption of Hacac on Ru(0001), changing how the surface is ended"], "definition": "The energy of the slab with one adsorbate, less those of the relaxed clean slab and the free adsorbate, so that a negative one means binding. It has no zero-point, thermal or spin–orbit term.", "method": "Plane-wave PAW DFT, with a dipole correction and Gaussian smearing of 0.2 eV, extrapolated to none. r²SCAN+rVV10 relaxed the slabs at a cutoff of 570 eV with a shifted 2×2 mesh, and their energies are single points with a shifted 3×3 mesh. rev-vdW-DF2 and vdW-DF2 each relaxed the lowest structure and its references again, with no search of its own (so a looser form may be lower in it) and with the slab scaled to its own lattice, at 510 eV (570 for vdW-DF2). The free adsorbate is in a box, at Γ with 0.01 eV of smearing, relaxed from a conformer that the learned potential OrbMol chose. The DFT code's cutoffs are the middle of a smooth edge, and its single points have its search for lower electronic states. The slab's runs have no spin.", "slab": "The slab was cut from the bulk crystal, with 4 atomic layers. The lowest 2 are held at the bulk's places. Its cell has 64 Ru and 4 O, and one adsorbate on one side, which is 0.99 per nm².", "search": "The learned potential PET-MAD with D3 and another learned potential proposed poses from 240 starts and 48 further moves. DFT took a few steps in 10 trials, and went on to relax 4. The search was for the whole molecule, and didn't look for its reactions, whose products may lie much lower. Starts were put in contact, so a barrier may lie between the gas and a structure here.", "known_errors": "This sort of face wasn't checked against measurements. On others r²SCAN+rVV10 mostly bound small adsorbates too strongly, with mean errors of 23% for atoms, radicals and CO on bare metals, 31% for other molecules there and 41% on bare conducting compounds. Against the RPA on its own structures, on Cu, Ru, Mo and TiN, r²SCAN+rVV10 bound molecules more strongly by 0.42 eV on average (44%, in 38 cases), and atoms and radicals by 0.45 eV (12%, in 17). rev-vdW-DF2 did so by 21% and 13%. In 70 random cases, two searches that were at least as thorough as this one differed by over 0.05 eV in five (by up to 1.2 eV, or about 50%), and in a sixth only one of them found a minimum with the molecule whole. So a lower structure is missed in a few per cent or more. In 25 cases, 1.3 to 2 times the area moved the energy by 0.02 eV on average (1%), and 0.19 at most. On ten metallic faces two more held layers moved CO's and O's energies by 0.06 eV on average (2%), and by 0.13 at most.", "adsorption_energy_eV": {"r²SCAN+rVV10": -1.3, "rev-vdW-DF2": -1.06, "vdW-DF2": -0.94}, "agreement": "The 3 functionals agree on the sign. They span 0.36 eV, or 28% of r²SCAN+rVV10's value.", "log10_of_the_desorption_rate_per_s": {"about": "Only an estimate, which takes the binding energy for the barrier. Its prefactor of 1e16 per second is assumed, and could be off by two or three powers of ten. Each 0.1 eV of error in the energy is about another, and r²SCAN+rVV10 mostly binds too strongly, so the true rate is probably higher, and may lie outside the range. A reaction may come first.", "150 °C": {"r²SCAN+rVV10": 1, "range_over_the_functionals": [1, 5]}, "300 °C": {"r²SCAN+rVV10": 5, "range_over_the_functionals": [5, 8]}}, "in_r²SCAN+rVV10": {"geometry": {"about": "A bond here is a distance within 0.4 Å of the sum of two covalent radii, or 0.3 Å with H.", "binding": "1 of its O is bonded to 1 Ru of the surface. It donates 1 hydrogen bond.", "bonds_to_the_surface": {"adsorbate O (which had bonds to 1 C) to surface Ru": {"ang": [2.17], "bond_index_ICOBI": [0.25]}}, "hydrogen_bonds_ang": [{"adsorbate O–H···O": 2.07}], "height_of_its_lowest_O_over_the_outermost_O_ang": 0.99, "its_most_changed_bonds_free_and_adsorbed_ang": {"O–H": [[1.036, 0.984]], "C–O": [[1.254, 1.269], [1.312, 1.314]], "C–C": [[1.501, 1.488], [1.426, 1.42], [1.376, 1.373], [1.486, 1.485]]}, "largest_move_in_the_slab_but_for_H_ang": {"Ru": 0.07}, "shortest_distance_to_its_periodic_images_ang": 5.42}, "parts_of_the_energy_eV": {"straining_the_slab": 0.06, "straining_the_adsorbate": 0.19, "between_its_periodic_images_without_the_slab": 0.01, "joining_the_two_in_those_shapes": -1.56}, "rVV10's_term_within_the_whole_eV": -0.48, "bader_charges_e": {"net_on_the_adsorbate's_atoms": 0.04, "at_its_closest_bonds_before_and_after": {"adsorbate O (which had bonds to 1 C)": [-1.2, -1.21], "surface Ru": [-0.01, 0.18]}}, "dipole_of_the_free_adsorbate_debye": 3.12, "work_function_clean_and_covered_eV": [5.29, 3.69], "d_band_centre_of_the_clean_site_from_the_fermi_level_eV": {"Ru": -1.64}, "other_relaxed_structures": [{"binding": "2 of its C are each bonded to 1 Ru of the surface; 1 of its O is bonded to 2 Ru of the surface.", "closest_bonds": ["adsorbate C (which had bonds to 2 C and 1 O) to surface Ru (which had 1 O among its neighbours), 2.12 Å", "adsorbate O (which had bonds to 1 C) to surface Ru (which had 1 O among its neighbours), 2.10 Å"], "energy_from_the_same_zero_eV": -1.22}], "structure": {"about": "In Å, from the slab's nearest atom, with z along the outward normal.", "cell_ang": [[10.788, 0.0, 0.0], [-5.394, 9.343, 0.0], [0.0, 0.0, 28.0]], "adsorbate": ["C 4.32 2.34 2.11", "C 2.87 2.01 2.06", "O 2.34 1.56 1.00", "C 2.09 2.22 3.22", "C 0.75 1.95 3.32", "C -0.05 2.26 4.54", "O 0.03 1.39 2.37", "H 4.64 2.60 3.12", "H 4.54 3.18 1.44", "H 4.90 1.49 1.74", "H 2.58 2.64 4.09", "H -0.52 1.34 4.91", "H 0.56 2.70 5.32", "H -0.85 2.94 4.27", "H 0.59 1.18 1.60"], "nearest_atoms_of_the_slab": ["O 0.00 0.00 0.00", "Ru 2.67 1.56 -1.15", "O 5.38 -0.01 0.01", "Ru 4.11 3.85 -1.14", "O 2.68 4.66 0.01", "Ru -0.04 1.65 -1.15", "Ru 5.39 1.64 -1.14", "Ru 1.24 3.86 -1.14", "Ru 1.41 -0.84 -1.14", "Ru 6.64 3.85 -1.13", "Ru 3.95 -0.84 -1.13"]}}, "as_the_other_functionals_relaxed_it": {"rev-vdW-DF2": {"lattice_longer_by_percent": 0.5, "bond_from_its_O_to_Ru_ang": 2.18}, "vdW-DF2": {"lattice_longer_by_percent": 3.6, "bond_from_its_O_to_Ru_ang": 2.28}}, "orbital_levels_from_the_vacuum_eV": {"about": "An empty level within 1.2 eV of the vacuum is left out.", "r²SCAN+rVV10": {"free_adsorbate": {"highest_filled": -6.14, "lowest_empty": -2.11}}}, "runs_below": "They are those on the slab with its adsorbate, and any that ran out of memory. The references' had like inputs, and are left out with their warnings. The first steps were stopped after six on purpose, which the DFT code can call a failure.", "run_times": ["relaxations with a learned potential, and not DFT (83 atoms): 55 s on one shared H100.", "search for poses with the learned potential PET-MAD-S 1.6.0 and D3 (83 atoms): 935 s on 16 vCPUs (AMD EPYC).", "r²SCAN+rVV10 first steps from several poses in the DFT code, 3 runs (83 atoms): 331 to 874 s each on 8 vCPUs (AMD EPYC).", "r²SCAN+rVV10 relaxation, 4 runs (83 atoms): 224 to 455 s each on 8 vCPUs (AMD EPYC).", "r²SCAN+rVV10 single point, 3 runs (83 atoms): 301 to 550 s each on 8 vCPUs (AMD EPYC).", "rev-vdW-DF2 relaxation (83 atoms): 399 s on 8 vCPUs (AMD EPYC).", "rev-vdW-DF2 single point (83 atoms): 91 s on 8 vCPUs (AMD EPYC).", "vdW-DF2 relaxation (83 atoms): 304 s on 8 vCPUs (AMD EPYC).", "vdW-DF2 single point (83 atoms): 105 s on 8 vCPUs (AMD EPYC)."]}